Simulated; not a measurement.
{"formula": "WC", "space_group": "P-6m2", "property": "lattice thermal conductivity", "of": {"temperature_K": 600}, "method": {"name": "the phonons' Boltzmann equation with three-phonon, four-phonon and isotope scattering but none by electrons, and wave-like tunnelling between branches, on forces from r²SCAN", "program": "The DFT code, phono3py 4.13 and FourPhonon 1.3, with our own scripts for the force constants", "known_error": "In our test on six metals, against the lattice's part in published calculations that have the electrons' scattering, three came within 15% and three were about 2 to 4 times too high, and four carbides and nitrides that we checked for their high values were 4 to 9 times too high."}, "notes": ["The conductivity is a mean over directions, for the perfect lattice as it is at 0 K, whether or not that survives to this temperature.", "The force constants were fitted to the forces in 86 randomly displaced supercells, without the long-range forces of Born charges, which need a gap.", "In r²SCAN the crystal has no gap, or one of under 0.1 eV. Heat that electrons carry, which is most of a good metal's, is left out, and so is their scattering of phonons. In our test, InAs, InSb and black phosphorus, whose calculated gaps are under 0.1 eV, came within 13% of their measured conductivities. Cu, TiC and θ-TaN came within 15% of the lattice's part in published calculations that have that scattering, but W was 4 times as high. Al was about 2 to 3.5 times as high as published even without it.", "The strongest bonds set the cubic forces' share, which says little of a loosely held atom.", "The carriers' medians are weighted by the heat that each mode carries, and that of the free path needn't be the product of the other two. These medians follow whichever modes still carry the heat, so more scattering can raise them.", "Branches are counted from the lowest at each wavevector.", "The phonons' mesh has 10,143 wavevectors, and a listed mode's share of the heat is that of all its equivalent wavevectors together. The modes nearest Γ also stand for the longer waves that the mesh misses, so their shares, and those of the lowest frequencies, depend on the mesh. The four-phonon rates are sampled at random, so the lifetime and share of a mode that is scattered mostly that way can be far off.", "The grains' walls are taken to scatter every phonon.", "The heat capacity and the diffusivity too are the vibrations' alone.", "The supercells' electrons are smeared by 0.2 eV, which weakens any anomaly that comes from the Fermi surface.", "Wavevectors q are in the reciprocal axes of the conventional cell.", "The values leave out spin–orbit coupling."], "caution": "Some of these results are doubtful; see the notes after them.", "values": {"conductivity_W_per_m_K": 220, "conductivity_by_axis_W_per_m_K": {"a": 210, "b": 210, "c": 240}, "isotopically_pure_conductivity_W_per_m_K": 370, "conductivity_in_100_nm_grains_W_per_m_K": 68, "lattice_thermal_diffusivity_mm2_per_s": 61, "isochoric_heat_capacity_MJ_per_m3_K": 3.58, "heat_carriers": {"median_free_path_nm": 240, "median_speed_km_per_s": 3.1, "median_lifetime_ps": 61, "percent_of_heat_capacity_that_carries_half_the_heat": 6.7}, "frequency_below_which_heat_is_carried_cm-1": {"50%": 169, "90%": 230}, "percent_of_heat_by_frequency_cm-1": {"0 to 50": 3, "50 to 100": 6, "100 to 150": 26, "150 to 200": 42, "200 to 250": 18, "250 to 300": 2, "over 300": 4}, "percent_of_heat_by_branch": {"1": 30, "2": 34, "3": 32, "4": 2, "5": 2, "6": 0}, "modes_that_carry_the_most_heat": [{"branch": 3, "at": "q = (1/21, 0, 0)", "equivalent_wavevectors": 6, "frequency_cm-1": 43, "speed_km_per_s": 6.8, "lifetime_ps": 240, "percent_of_heat": 1.1}, {"branch": 3, "at": "q = (1/7, 1/21, 1/23)", "equivalent_wavevectors": 24, "frequency_cm-1": 148, "speed_km_per_s": 5.4, "lifetime_ps": 85, "percent_of_heat": 0.7}, {"branch": 3, "at": "q = (2/21, 1/21, 1/23)", "equivalent_wavevectors": 24, "frequency_cm-1": 114, "speed_km_per_s": 5.9, "lifetime_ps": 44, "percent_of_heat": 0.6}, {"branch": 3, "at": "q = (1/7, 1/21, 0)", "equivalent_wavevectors": 12, "frequency_cm-1": 145, "speed_km_per_s": 5.5, "lifetime_ps": 130, "percent_of_heat": 0.6}, {"branch": 2, "at": "q = (2/21, 1/21, 3/23)", "equivalent_wavevectors": 24, "frequency_cm-1": 103, "speed_km_per_s": 4.2, "lifetime_ps": 100, "percent_of_heat": 0.5}, {"branch": 2, "at": "q = (1/7, 1/21, 4/23)", "equivalent_wavevectors": 24, "frequency_cm-1": 135, "speed_km_per_s": 3.9, "lifetime_ps": 120, "percent_of_heat": 0.5}, {"branch": 3, "at": "q = (1/21, 0, 3/23)", "equivalent_wavevectors": 12, "frequency_cm-1": 124, "speed_km_per_s": 7.0, "lifetime_ps": 77, "percent_of_heat": 0.5}, {"branch": 3, "at": "q = (2/21, 1/21, 0)", "equivalent_wavevectors": 12, "frequency_cm-1": 110, "speed_km_per_s": 6.0, "lifetime_ps": 91, "percent_of_heat": 0.5}], "heat_capacity_weighted_anharmonic_linewidth_percent_of_frequency": 0.14, "cubic_forces_at_classical_thermal_displacements_percent_of_harmonic": 12, "four_phonon_percent_of_heat_carrying_phonons_scattering": 15, "tunnelling_percent_of_conductivity": 0}, "structure": {"cell": {"a": 2.912, "c": 2.836}, "sites": [["W", "1a", 0, 0, 0], ["C", "1d", "1/3", "2/3", 0.5]], "relaxed_in": "r²SCAN", "starting_structure": "a measured one from the Crystallography Open Database"}, "ground_state": {"method": "r²SCAN", "program": "dft", "energy_above_hull_meV_per_atom": 0, "magnetic_order": "none"}, "notes_on_the_results": {"notes": ["Its phonons live so long that scattering by electrons, which is left out, may well dominate. So the conductivity may be several times too high, and fall too fast with temperature.", "The conductivity would be 39% higher without four-phonon scattering, and 29% lower in the relaxation-time approximation. The rise without four-phonon scattering is more than those collisions' share suggests, partly since it rests on modes with little other scattering, which are sampled coarsely.", "A separate calculation of its harmonic spectrum, by frozen waves, found no imaginary mode at its own wavevectors."]}, "run_times": {"this_property": ["Drawing of randomly displaced supercells: 1 s on 4 vCPUs (Intel Xeon).", "r²SCAN single point, 84 runs: from 9 s (20 atoms, 90 k-points) to 43 s (30 atoms, 180 k-points) on 16 vCPUs, summing to 23 min.", "r²SCAN single point, 6 runs: from 30 s (16 atoms, 90 k-points) to 36 s (18 atoms, 81 k-points) on 4 vCPUs (Intel Xeon), summing to 3.4 min.", "phono3py and FourPhonon, phonon Boltzmann transport with three-phonon scattering and randomly sampled four-phonon processes, after a fit of force constants to given forces (2 atoms, 10,143 three-phonon q-points): 9.0 min on 16 vCPUs (AMD EPYC).", "Together these used 8.7 vCPU-hours."]}}